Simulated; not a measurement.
{"formula": "C15H19NO2S", "space_group": "P-1", "property": "band gap", "method": {"name": "HSE06, without phonons or spin–orbit coupling, but for the values that name the coupling", "program": "dft", "known_error": ""}, "notes": ["HSE06's band edges were sought on its k-mesh, at points where the ground state's bands lie at or near their edges, and where its own levels pointed to a narrower gap. So a place that symmetry doesn't fix is usually taken from those bands, and is only rough.", "Coordinates of k are in the reciprocal axes of the conventional cell."], "structure": {"cell": {"a": 7.099, "b": 9.287, "c": 11.236, "alpha": 78.36, "beta": 85.03, "gamma": 69.84}, "sites": [["C", "2i", 0.0208, 0.1928, 0.016], ["C", "2i", 0.0319, 0.1761, 0.1419], ["C", "2i", 0.083, 0.7002, 0.8024], ["C", "2i", 0.1018, 0.67, 0.0534], ["C", "2i", 0.0926, 0.6346, 0.4349], ["C", "2i", 0.1639, 0.0272, 0.216], ["C", "2i", 0.2038, 0.5646, 0.8733], ["C", "2i", 0.196, 0.7449, 0.3653], ["C", "2i", 0.2163, 0.5461, 0.9985], ["C", "2i", 0.2895, 0.0521, 0.3106], ["C", "2i", 0.322, 0.788, 0.4458], ["C", "2i", 0.3928, 0.2833, 0.2965], ["C", "2i", 0.405, 0.158, 0.2515], ["C", "2i", 0.4315, 0.8949, 0.3755], ["C", "2i", 0.4686, 0.8849, 0.8581], ["H", "2i", -0.0097, 0.6881, 0.5046], ["H", "2i", 0.0055, 0.6025, 0.3756], ["H", "2i", 0.0813, 0.7075, 0.7052], ["H", "2i", 0.1061, 0.6608, 0.1509], ["H", "2i", 0.1089, 0.0973, 0.971], ["H", "2i", 0.204, 0.5286, 0.481], ["H", "2i", 0.1864, 0.1076, 0.3794], ["H", "2i", 0.2264, 0.8428, 0.5176], ["H", "2i", 0.2649, 0.956, 0.1546], ["H", "2i", 0.2929, 0.6922, 0.2931], ["H", "2i", 0.31, 0.4373, 0.0505], ["H", "2i", 0.2983, 0.3134, 0.3751], ["H", "2i", 0.37, 1.0065, 0.8397], ["H", "2i", 0.3765, 0.811, 0.8874], ["H", "2i", 0.4325, 0.6794, 0.4904], ["H", "2i", 0.4377, 0.1279, 0.0654], ["H", "2i", 0.48, 0.3577, 0.2579], ["H", "2i", 0.4659, 0.1651, 0.6911], ["H", "2i", 0.4764, 0.0821, 0.5623], ["O", "2i", 0.3028, 0.4523, 0.7026], ["O", "2i", 0.4335, 0.3177, 0.8746], ["N", "2i", 0.3211, 0.4359, 0.8128], ["S", "2i", 0.0014, 0.9182, 0.2903]], "relaxed_in": "r²SCAN+rVV10", "starting_structure": "a measured one from the Crystallography Open Database"}, "values": {"band_gap_eV": 2.54, "gap_type": "indirect", "valence_top_at": "zone-boundary point k = (0, 0.5, 0)", "conduction_bottom_at": "zone-boundary point k = (0.5, 0.5, 0)", "least_direct_gap_eV": 2.6, "least_direct_gap_at": "near k = (0.23, 0.52, −0.08)", "band_gap_with_spin_orbit_eV": 2.54}, "ground_state": {"method": "r²SCAN+rVV10", "program": "dft", "energy_above_hull_meV_per_atom": 229, "band_gap_eV": 1.61, "magnetic_order": "none"}, "notes_on_the_results": {"notes": ["Spin–orbit coupling doesn't change the gap in r²SCAN on this structure, and so is taken not to change HSE06's.", "The remaining notes are on the crystal's structure and ground state.", "Its volume ends 9% smaller than in the measured structure from which it began. The calculation leaves out thermal and zero-point expansion."]}, "run_times": {"this_property": ["HSE06 single point with band energies (76 atoms, 18 k-points, bands at 7 k-points): 44 s on 32 vCPUs (Intel Xeon).", "r²SCAN single point, 2 runs (76 atoms): 14 s (18 k-points) and 16 s (72 k-points) on 16 vCPUs.", "r²SCAN single point with band energies, 2 runs (76 atoms, 18 k-points): 14 s (bands at 64 k-points) and 68 s (bands at 76 k-points) on 16 vCPUs.", "r²SCAN+SOC single point with band energies (76 atoms, 18 k-points, with a search for the band edges over many further k-points): 37 s on 16 vCPUs (Intel Xeon).", "Together these used 63 vCPU-minutes.", "Of these, the runs added for a study of the band edges with spin–orbit coupling (methods run: r²SCAN, r²SCAN+SOC) used 40 vCPU-minutes.", "A calculation may also rest on runs that weren't added for it."]}}